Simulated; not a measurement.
{"formula": "KYbS2", "space_group": "R-3m", "property": "relaxed structure and formation energy", "method": {"name": "r²SCAN", "program": "our DFT code", "known_error": "On compounds other than oxides and halides in our tests, it missed measured formation enthalpies by 0.06 eV per atom and volumes by 1.6% on average. Its competing phases and elements may have used any of our builds."}, "notes": ["A learned potential took the relaxation's first steps, and DFT finished it. No distortion of lower symmetry was looked for, except any that an order of spins or orbitals brings, so the crystal may be unstable against one.", "The values with spin–orbit coupling rest on a further run, with no atom moved and the spins started along c. All the others leave it out. In our tests on six compounds, our DFT code and VASP differed by 0.01 eV per atom on average in the coupling's effect on the formation energy.", "The formation energy is relative to bcc K, fcc Yb and orthorhombic S₈.", "r²SCAN binds trivalent Yb too weakly, by about 0.6 eV for each Yb atom beyond its usual error, and divalent YbCl₂ by 0.4, in our tests against measurement. It also puts Yb's filled 4f levels too high, which narrows the gap of a compound of divalent Yb or closes it.", "r²SCAN can give a metal moments that are too large, or that the real one lacks, and can choose the wrong order."], "caution": "Some of these results are doubtful; see the notes after them.", "structure": {"cell": {"a": 4.018, "c": 21.696}, "sites": [["K", "3a", 0, 0, 0], ["Yb", "3b", 0, 0, 0.5], ["S", "6c", 0, 0, 0.2327]], "relaxed_in": "r²SCAN", "before_relaxation": {"source": "a measured one from the Crystallography Open Database", "space_group": "R-3m", "cell": {"a": 3.962, "c": 21.81}, "sites": [["K", "3a", 0, 0, 0], ["Yb", "3b", 0, 0, 0.5], ["S", "6c", 0, 0, 0.2335]]}}, "values": {"formation_energy_eV_per_atom": -1.938, "energy_above_hull_meV_per_atom": 0, "cohesive_energy_eV_per_atom": 4.13, "band_gap_eV": 0.0, "states_at_fermi_level_per_eV_per_atom": null, "unenhanced_sommerfeld_coefficient_mJ_per_K2_per_mol_of_atoms": null, "density_g_per_cm3": 4.54, "volume_Å3_per_atom": 25.28, "magnetic_order": "antiferromagnetic", "kind_of_order_is_decided_in_this_method": true, "net_moment_μB_per_formula_unit": 0.0, "formation_energy_with_spin_orbit_eV_per_atom": -1.963, "band_gap_with_spin_orbit_eV": 0.0, "states_at_fermi_level_with_spin_orbit_per_eV_per_atom": null, "dimensions_of_bonding": 3, "is_polar": false, "nearest_neighbours_Å": {"Yb–S": 2.73, "K–S": 3.19}, "neighbours": {"K": "6 S at 3.19 Å [KS₆ octahedron, angles 78 to 102°]", "Yb": "6 S at 2.73 Å [YbS₆ octahedron, angles 85 to 95°]", "S": "3 Yb at 2.73 Å and 3 K at 3.19 Å"}, "lowest_mixture_of_other_formulas": [{"formula": "KYb3S4", "space_group": "P6_3/mmc", "share_of_atoms": 0.667, "formation_energy_eV_per_atom": -2.279, "structure_is_by_analogy": true}, {"formula": "K2S2", "space_group": "P-62m", "share_of_atoms": 0.333, "formation_energy_eV_per_atom": -1.112, "structure_is_from": "the Materials Project"}], "energy_above_that_mixture_meV_per_atom": -48}, "measured": ["Measured at 301 K: a = 3.962 Å and c = 21.810 Å (Havlák et al., Acta Crystallographica C, 2015; COD 2020016). The relaxed volume is 2.3% larger. In the measured cell, the relaxed fractional coordinates put every atom within 0.02 Å of its measured place.", "Measured: volume 24.70 Å³/atom (301 K, diffraction)."], "notes_on_the_results": {"notes": ["The hull is built from a list of measured and predicted phases of these elements, in the same method. Most of those were relaxed by a learned potential and then loosely by DFT, which in a few left the potential's cell as it was. Where a further search of such a phase's structure and magnetic order ended lower and lowers the hull, that result counts.", "Through its 6 S, Yb shares edges with 6 Yb. That count leaves out K.", "Another structure of this formula, one built by analogy with a form of CsYbS₂, in space group P6_3/mmc, lies 4 meV per atom above the crystal, which counts as a tie, and has nearly the same volume.", "The relaxed crystal is itself among the listed phases, and the Materials Project or the COD lists a sample in its space group.", "With an open 4f shell on Yb, the crystal may really have a gap: in our tests r²SCAN left none in NaYbS₂, to which HSE06 gave 2.2 eV.", "No value is given for the states at the Fermi level or the Sommerfeld coefficient, since the states vary too steeply with energy there for an average to describe them."]}, "run_times": {"relaxation_and_ground_state": ["Our DFT code, r²SCAN single point, 9 runs: from 5 s (4 atoms, 500 k-points, light settings) to 49 s (8 atoms, 256 k-points, spin-polarised, light settings) on 4 vCPUs (AMD EPYC), summing to 2.7 min.", "Our DFT code, r²SCAN single point, 7 runs (spin-polarised): from 21 s (8 atoms, 128 k-points, light settings) to 3.4 min (16 atoms, 784 k-points) on 16 vCPUs (AMD EPYC), summing to 8.1 min.", "Our DFT code, r²SCAN relaxation (4 atoms, 392 k-points, spin-polarised, 6 steps): 78 s on 4 vCPUs (AMD EPYC).", "Our DFT code, r²SCAN relaxation, 2 runs (4 atoms, spin-polarised, 5 steps): 1.8 min (2,646 k-points) and 1.8 min (3,136 k-points) on 16 vCPUs (AMD EPYC).", "Our DFT code, r²SCAN single point with band energies (16 atoms, 784 k-points, bands at 197 k-points, spin-polarised): 4.4 min on 16 vCPUs (AMD EPYC).", "Our DFT code, r²SCAN single point with density of states (16 atoms, 48 k-points, 384-point k-mesh for the density of states, spin-polarised): 59 s on 16 vCPUs (AMD EPYC).", "Our DFT code, r²SCAN+SOC single point with density of states (16 atoms, 48 k-points, 384-point k-mesh for the density of states): 8.6 min on 16 vCPUs (AMD EPYC).", "Together these used 7.1 vCPU-hours."]}}